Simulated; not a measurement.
{"material": "ZrZn on GaN(000-1)", "family": "contacts to nitride semiconductors", "design": {"semiconductor": "GaN", "face": "(000-1)", "contact": "ZrZn"}, "name": "ZrZn on GaN(000-1)", "semiconductor": "GaN", "semiconductor_face": "(000-1)", "contact": "ZrZn", "contact_structure": "relaxed from COD 1540230", "contact_space_group": "Pm-3m", "spin": "none, so any magnetic order is left out", "terminating_element": null, "segregated_element": null, "method": "Periodic cells of alternating semiconductor and contact, each with two interfaces and its own orientation of the contact, which takes the strain. The learned potential PET-MAD chose each cell's endings and arrangement. Our DFT code then relaxed all but the semiconductor's middle in r²SCAN (PAW, 480 eV). A barrier joins r²SCAN's Fermi level to the bulk's HSE06 band edges through the electrostatic potential in that middle, with spin–orbit coupling in the valence edge. It is the named face's, and the interface energy is the mean of that face's and the opposite one's. The interface energy is against the bulk semiconductor and the strained contact, whose strain energy is the learned potential's, at the chemical potentials given, which are in the middle of any range that is left free, and against the pure element for any added atoms. That with no reservoir has each cell at the potentials that favour it least, of those that the two crystals allow. A relaxation has settled once its forces are under 0.12 eV/Å and the next step promises under 0.03 eV, or once they are under 0.35 eV/Å and two steps have gained under 0.03 eV.", "check_against_measurements": {"summary": "This method failed its comparison with measurements on such contacts. Against published electron barriers of 13 contacts on GaN and AlN, it was 1.16 eV off (root mean square), though studies of n-type and p-type layers differ by more than that among themselves. Within one study, the difference between two contacts was 1.00 eV off, which is worse than the 0.42 eV of predicting none. AlGaN₂, BN, most compounds and interface energies are unchecked. That comparison came before the search was made to favour stoichiometric faces, and a rerun of most of its cases was still worse than predicting none. The calculated gaps of GaN and AlN are 3.15 and 5.61 eV, against a measured 3.43 (Liu et al., MRS Proceedings) and 6.02 (Physical Review B 82, 075208, 2010). So these values are this method's, and aren't known to be a real contact's.", "properties": {}}, "notes": ["on this polar face the barrier is rough, as the potential's slope in the semiconductor's middle is followed in a straight line to the face", "every interface is clean and at 0 K; the search lets the outer 3 to 4 Å of each crystal mix, which for a reactive metal can take up most or all of the contact, as that may be only 11 Å thick", "the search is short and can miss the lowest arrangement, and the barriers have no image lowering or band bending", "the k-mesh is shifted to leave out the zone's centre, so states at a band's very edge aren't sampled; a negative barrier means that the Fermi level lies in the band, and its size is rough", "VASP supplied the band edges' small steps from the k-mesh to the true extrema, and the spin–orbit shift", "in choosing the cells, any more or less N than a stoichiometric face has was priced at whichever end of the semiconductor's range of chemical potentials favours it least", "the search could add or remove outer atoms, so the element that meets the contact needn't be the one that usually ends this face"], "caution": "Some of these results are doubtful; see the notes after them.", "electron_barrier_eV": 0.58, "hole_barrier_eV": 2.57, "hse06_band_gap_eV": 3.15, "interface_energy_J_per_m2": -0.12, "interface_energy_with_no_reservoir_J_per_m2": 0.73, "values_are": "means over the cells", "cells_without_a_result": 0, "barrier_standard_error_eV": 0.27, "barrier_standard_error_is": "from the 0.27 eV by which such a contact's cells usually scatter", "chemical_potentials_against_the_elements_eV": {"Ga": -0.65, "N": -0.65, "Zr": -0.33, "Zn": -0.33}, "cells": [{"contact_face": "(110)", "contact_strains_percent": [4.9, -6.0], "area_angstrom2": 61.6, "formula": "Ga56N65Zn22Zr24", "electron_barrier_eV": 0.58, "hole_barrier_eV": 2.57, "interface_energy_J_per_m2": -0.12, "rough_electron_barrier_at_the_opposite_face_eV": 1.08, "depth_of_the_deepest_atom_whose_bonding_differs_from_the_bulks_angstrom": 5.2, "k_mesh": [6, 2, 1], "largest_force_eV_per_angstrom": 0.115, "relaxation_settled": true, "thickest_mixed_layer_angstrom": 2.1, "contact_atoms": 46, "contact_atoms_over_3.6_angstrom_from_the_semiconductors": 18, "structure_from_the_learned_potential": {"lattice_angstrom": [[4.783, 2.761, 0.0], [-7.971, 8.284, 0.0], [1.343, -3.302, 35.953]], "species": ["Zn", "Zn", "Zn", "Zr", "Zr", "Zn", "Zr", "Zr", "N", "N", "N", "Zr", "N", "Zn", "Zr", "Zn", "Zr", "Zr", "N", "N", "Zn", "N", "Ga", "N", "Ga", "N", "Ga", "N", "N", "Ga", "Ga", "N", "Ga", "N", "Ga", "N", "Ga", "Ga", "Ga", "Ga", "Ga", "Ga", "Ga", "N", "N", "N", "N", "N", "N", "N", "Ga", "Ga", "Ga", "Ga", "Ga", "Ga", "Ga", "N", "N", "N", "N", "N", "N", "N", "Ga", "Ga", "Ga", "Ga", "Ga", "Ga", "Ga", "N", "N", "N", "N", "N", "N", "N", "Ga", "Ga", "Ga", "Ga", "Ga", "Ga", "Ga", "N", "N", "N", "N", "N", "N", "N", "Ga", "Ga", "Ga", "Ga", "Ga", "Ga", "Ga", "N", "N", "N", "N", "N", "N", "N", "Ga", "Ga", "Ga", "Ga", "Ga", "Ga", "Ga", "N", "N", "N", "N", "N", "N", "N", "Ga", "Ga", "Ga", "Ga", "Ga", "Ga", "Ga", "N", "N", "N", "N", "N", "N", "N", "Zr", "Zr", "Zr", "Zn", "Zr", "N", "Zn", "Zn", "N", "Zr", "Zn", "Zn", "Zr", "Zn", "Zr", "Zn", "Zr", "Zr", "Zn", "Zr", "Zn", "Zr", "Zn", "Zr", "Zn", "Zr", "Zn", "Zr", "Zn", "Zr", "Zn", "Zr", "Zn"], "cartesian_positions_angstrom": [[-4.327, 8.821, -14.006], [-2.644, 3.26, -13.996], [-0.441, 6.873, -13.825], [-1.764, 9.593, -13.582], [-0.008, 4.11, -13.618], [1.254, 1.453, -13.51], [3.311, 3.433, -13.451], [-3.156, 6.286, -13.278], [-2.909, 8.209, -12.472], [-5.01, 6.419, -12.193], [-0.298, 3.835, -11.496], [-4.587, 8.293, -11.038], [3.078, 3.763, -11.372], [-0.666, 5.734, -11.358], [-2.18, 3.084, -11.034], [-7.815, 8.254, -11.071], [-1.406, 8.17, -10.759], [1.354, 2.709, -11.0], [0.76, 6.803, -10.287], [-6.313, 9.201, -10.056], [-3.22, 5.887, -10.267], [-3.081, 9.272, -10.003], [-3.488, 3.676, -8.39], [1.494, 2.843, -7.524], [-6.413, 9.25, -8.122], [-1.758, 2.772, -8.946], [-3.241, 9.29, -8.097], [-1.632, 8.295, -7.546], [-3.289, 5.441, -7.499], [3.091, 3.928, -7.82], [-0.387, 3.533, -7.693], [-3.266, 11.146, -7.486], [-4.819, 6.523, -8.231], [-4.824, 8.328, -7.462], [-1.715, 6.404, -8.15], [-0.126, 5.457, -7.5], [-4.784, 8.278, -5.508], [-3.202, 5.492, -5.53], [-1.592, 8.281, -5.538], [-1.562, 2.754, -5.547], [0.004, 5.542, -5.5], [-0.004, 0.006, -5.499], [1.587, 2.763, -5.475], [-6.38, 9.203, -4.887], [-4.785, 6.436, -4.893], [-3.184, 9.203, -4.9], [-3.175, 3.668, -4.884], [-1.611, 6.442, -4.904], [3.187, 3.664, -4.862], [0.024, 3.706, -4.844], [-6.377, 9.204, -2.917], [-4.783, 6.443, -2.917], [-3.188, 9.204, -2.917], [-3.188, 3.682, -2.917], [-1.594, 6.443, -2.917], [3.188, 3.682, -2.917], [0.0, 3.682, -2.917], [-4.783, 8.284, -2.277], [-3.188, 5.522, -2.277], [-1.594, 8.284, -2.277], [-1.594, 2.761, -2.277], [0.0, 5.522, -2.277], [0.0, 0.0, -2.277], [1.594, 2.761, -2.277], [-4.783, 8.284, -0.32], [-3.188, 5.522, -0.32], [-1.594, 8.284, -0.32], [-1.594, 2.761, -0.32], [0.0, 5.522, -0.32], [0.0, 0.0, -0.32], [1.594, 2.761, -0.32], [-6.377, 9.204, 0.32], [-4.783, 6.443, 0.32], [-3.188, 9.204, 0.32], [-3.188, 3.682, 0.32], [-1.594, 6.443, 0.32], [3.188, 3.682, 0.32], [0.0, 3.682, 0.32], [-6.377, 9.204, 2.277], [-4.783, 6.443, 2.277], [-3.188, 9.204, 2.277], [-3.188, 3.682, 2.277], [-1.594, 6.443, 2.277], [3.188, 3.682, 2.277], [0.0, 3.682, 2.277], [-4.783, 8.284, 2.917], [-3.188, 5.522, 2.917], [-1.594, 8.284, 2.917], [-1.594, 2.761, 2.917], [0.0, 5.522, 2.917], [0.0, 0.0, 2.917], [1.594, 2.761, 2.917], [-4.78, 8.282, 4.87], [-3.185, 5.534, 4.859], [-1.59, 8.286, 4.868], [-1.598, 2.764, 4.858], [-0.007, 5.534, 4.857], [0.004, -0.004, 4.858], [1.595, 2.759, 4.854], [-6.378, 9.203, 5.511], [-4.776, 6.437, 5.534], [-3.183, 9.201, 5.522], [-3.196, 3.695, 5.502], [-1.598, 6.448, 5.542], [3.19, 3.68, 5.495], [0.0, 3.692, 5.489], [0.013, 3.701, 7.412], [-3.204, 3.712, 7.429], [3.181, 3.668, 7.427], [-6.396, 9.197, 7.452], [-3.177, 9.2, 7.464], [-4.761, 6.432, 7.478], [-1.599, 6.458, 7.49], [-1.604, 2.782, 8.009], [-4.788, 8.278, 8.085], [1.583, 2.762, 8.08], [0.004, 5.536, 8.114], [-3.21, 11.036, 8.11], [-1.573, 8.298, 8.16], [-3.166, 5.511, 8.194], [-1.582, 2.814, 9.891], [-4.812, 8.294, 9.998], [0.018, 5.497, 10.034], [1.57, 2.777, 10.016], [4.703, 2.726, 10.054], [-1.533, 8.368, 10.103], [-3.126, 5.466, 10.158], [3.142, 3.773, 10.63], [1.548, 0.912, 10.632], [-0.034, 3.669, 10.658], [-3.221, 9.154, 10.737], [-4.665, 6.478, 10.841], [-1.559, 6.517, 10.849], [-3.21, 3.606, 10.891], [-3.395, 7.564, 12.471], [2.53, 4.797, 12.489], [-0.376, 6.766, 12.687], [-0.05, 3.732, 12.751], [1.259, 1.031, 12.721], [1.907, 2.926, 13.059], [-4.134, 10.341, 13.149], [-5.95, 6.617, 13.34], [-2.245, 6.217, 13.747], [-1.208, 4.729, 14.999], [-4.99, 8.608, 15.061], [-0.593, 1.865, 15.002], [-3.964, 5.969, 15.125], [1.316, 5.866, 15.116], [1.922, 3.066, 15.194], [-1.712, 7.623, 15.262], [-2.754, 10.226, 15.389], [-3.423, 8.054, 17.582], [-5.768, 6.647, 17.408], [-0.218, 6.653, 17.552], [-2.623, 5.3, 17.552], [1.289, 1.128, 17.552], [3.64, 2.534, 17.59], [-1.839, 2.545, 17.51], [0.456, 3.983, 17.386], [-4.39, 6.021, 19.796], [-1.92, 7.283, 20.0], [-1.061, 4.551, 19.818], [1.327, 6.022, 20.049], [-2.61, 10.115, 19.82], [-5.016, 8.822, 19.965], [1.997, 3.282, 19.696], [-0.357, 1.798, 20.11]]}, "structure_relaxed_in_r2scan": {"lattice_angstrom": [[4.783, 2.761, 0.0], [-7.971, 8.284, 0.0], [1.255, -3.356, 35.984]], "species": ["Zn", "Zn", "Zn", "Zr", "Zr", "Zn", "Zr", "Zr", "N", "N", "N", "Zr", "N", "Zn", "Zr", "Zn", "Zr", "Zr", "N", "N", "Zn", "N", "Ga", "N", "Ga", "N", "Ga", "N", "N", "Ga", "Ga", "N", "Ga", "N", "Ga", "N", "Ga", "Ga", "Ga", "Ga", "Ga", "Ga", "Ga", "N", "N", "N", "N", "N", "N", "N", "Ga", "Ga", "Ga", "Ga", "Ga", "Ga", "Ga", "N", "N", "N", "N", "N", "N", "N", "Ga", "Ga", "Ga", "Ga", "Ga", "Ga", "Ga", "N", "N", "N", "N", "N", "N", "N", "Ga", "Ga", "Ga", "Ga", "Ga", "Ga", "Ga", "N", "N", "N", "N", "N", "N", "N", "Ga", "Ga", "Ga", "Ga", "Ga", "Ga", "Ga", "N", "N", "N", "N", "N", "N", "N", "Ga", "Ga", "Ga", "Ga", "Ga", "Ga", "Ga", "N", "N", "N", "N", "N", "N", "N", "Ga", "Ga", "Ga", "Ga", "Ga", "Ga", "Ga", "N", "N", "N", "N", "N", "N", "N", "Zr", "Zr", "Zr", "Zn", "Zr", "N", "Zn", "Zn", "N", "Zr", "Zn", "Zn", "Zr", "Zn", "Zr", "Zn", "Zr", "Zr", "Zn", "Zr", "Zn", "Zr", "Zn", "Zr", "Zn", "Zr", "Zn", "Zr", "Zn", "Zr", "Zn", "Zr", "Zn"], "cartesian_positions_angstrom": [[-4.286, 8.915, -14.044], [-2.666, 3.303, -14.028], [-0.379, 6.959, -13.762], [-1.671, 9.63, -13.663], [-0.012, 4.13, -13.622], [1.29, 1.487, -13.636], [3.346, 3.532, -13.514], [-3.083, 6.393, -13.267], [-3.006, 8.408, -12.514], [-5.038, 6.461, -12.2], [-0.24, 3.853, -11.475], [-4.625, 8.272, -11.061], [3.122, 3.712, -11.399], [-0.597, 5.767, -11.351], [-2.115, 3.04, -11.057], [-7.842, 8.272, -11.001], [-1.515, 8.188, -10.832], [1.394, 2.649, -11.124], [0.862, 6.785, -10.338], [-6.319, 9.217, -10.032], [-3.192, 5.891, -10.365], [-3.107, 9.279, -9.997], [-3.479, 3.688, -8.429], [1.497, 2.849, -7.49], [-6.407, 9.251, -8.12], [-1.739, 2.745, -8.927], [-3.238, 9.282, -8.093], [-1.645, 8.313, -7.498], [-3.277, 5.436, -7.507], [3.091, 3.916, -7.827], [-0.365, 3.553, -7.727], [-3.273, 11.152, -7.473], [-4.822, 6.495, -8.226], [-4.822, 8.323, -7.464], [-1.717, 6.436, -8.244], [-0.12, 5.466, -7.516], [-4.785, 8.271, -5.518], [-3.198, 5.496, -5.555], [-1.593, 8.283, -5.54], [-1.562, 2.761, -5.546], [-0.005, 5.55, -5.525], [-0.006, 0.002, -5.499], [1.578, 2.768, -5.474], [-6.381, 9.205, -4.876], [-4.781, 6.434, -4.875], [-3.192, 9.204, -4.879], [-3.182, 3.671, -4.878], [-1.61, 6.446, -4.888], [3.186, 3.664, -4.848], [0.019, 3.715, -4.83], [-6.377, 9.204, -2.917], [-4.783, 6.443, -2.917], [-3.188, 9.204, -2.917], [-3.188, 3.682, -2.917], [-1.594, 6.443, -2.917], [3.188, 3.682, -2.917], [0.0, 3.682, -2.917], [-4.783, 8.284, -2.277], [-3.188, 5.522, -2.277], [-1.594, 8.284, -2.277], [-1.594, 2.761, -2.277], [0.0, 5.522, -2.277], [0.0, 0.0, -2.277], [1.594, 2.761, -2.277], [-4.783, 8.284, -0.32], [-3.188, 5.522, -0.32], [-1.594, 8.284, -0.32], [-1.594, 2.761, -0.32], [0.0, 5.522, -0.32], [0.0, 0.0, -0.32], [1.594, 2.761, -0.32], [-6.377, 9.204, 0.32], [-4.783, 6.443, 0.32], [-3.188, 9.204, 0.32], [-3.188, 3.682, 0.32], [-1.594, 6.443, 0.32], [3.188, 3.682, 0.32], [0.0, 3.682, 0.32], [-6.377, 9.204, 2.277], [-4.783, 6.443, 2.277], [-3.188, 9.204, 2.277], [-3.188, 3.682, 2.277], [-1.594, 6.443, 2.277], [3.188, 3.682, 2.277], [0.0, 3.682, 2.277], [-4.783, 8.284, 2.917], [-3.188, 5.522, 2.917], [-1.594, 8.284, 2.917], [-1.594, 2.761, 2.917], [0.0, 5.522, 2.917], [0.0, 0.0, 2.917], [1.594, 2.761, 2.917], [-4.782, 8.283, 4.877], [-3.188, 5.526, 4.864], [-1.59, 8.284, 4.874], [-1.594, 2.763, 4.865], [-0.009, 5.528, 4.864], [-0.003, -0.006, 4.866], [1.594, 2.755, 4.863], [-6.385, 9.199, 5.507], [-4.776, 6.439, 5.52], [-3.183, 9.201, 5.516], [-3.194, 3.684, 5.493], [-1.601, 6.445, 5.524], [3.186, 3.682, 5.497], [0.004, 3.687, 5.496], [0.007, 3.691, 7.439], [-3.2, 3.702, 7.434], [3.182, 3.667, 7.442], [-6.394, 9.195, 7.462], [-3.183, 9.199, 7.474], [-4.764, 6.428, 7.48], [-1.6, 6.454, 7.484], [-1.61, 2.77, 8.023], [-4.792, 8.275, 8.072], [1.588, 2.758, 8.08], [0.002, 5.534, 8.091], [-3.208, 11.037, 8.111], [-1.578, 8.294, 8.131], [-3.166, 5.506, 8.159], [-1.592, 2.794, 9.931], [-4.808, 8.272, 10.012], [-0.004, 5.497, 10.034], [1.577, 2.774, 10.043], [4.703, 2.724, 10.077], [-1.546, 8.364, 10.105], [-3.13, 5.464, 10.15], [3.15, 3.762, 10.682], [1.56, 0.899, 10.644], [-0.039, 3.668, 10.627], [-3.228, 9.157, 10.708], [-4.674, 6.455, 10.767], [-1.568, 6.51, 10.8], [-3.225, 3.598, 10.868], [-3.332, 7.564, 12.498], [2.422, 4.819, 12.556], [-0.359, 6.854, 12.669], [-0.149, 3.756, 12.7], [1.204, 1.02, 12.729], [1.794, 2.933, 13.088], [-4.176, 10.278, 13.129], [-5.938, 6.651, 13.418], [-2.208, 6.269, 13.784], [-1.102, 4.872, 14.982], [-5.025, 8.521, 15.053], [-0.677, 1.973, 15.035], [-3.934, 5.88, 15.11], [1.485, 5.88, 15.192], [1.96, 2.985, 15.225], [-1.794, 7.7, 15.314], [-2.87, 10.315, 15.455], [-3.449, 8.106, 17.609], [-5.78, 6.664, 17.318], [-0.21, 6.684, 17.613], [-2.582, 5.299, 17.531], [1.317, 1.121, 17.578], [3.604, 2.595, 17.739], [-1.752, 2.546, 17.573], [0.486, 4.055, 17.308], [-4.358, 6.107, 19.745], [-1.902, 7.32, 20.044], [-1.125, 4.533, 19.87], [1.28, 6.054, 20.042], [-2.594, 10.125, 19.83], [-5.061, 8.939, 20.012], [1.79, 3.316, 19.716], [-0.49, 1.727, 20.176]]}}], "notes_on_the_results": {"notes": ["in cell 1 the two interfaces together hold much more N than the semiconductor's formula gives, as the search could add and remove atoms; a real contact with less N to draw on could have another barrier", "in its cell the two crystals have mixed, so the interface isn't abrupt: the barrier there is that of the mixed layer found, and not of the contact's own crystal and face, and the interface energy includes the heat of that reaction, as far as this thin cell and short search let it go", "the search could add or remove atoms at the chemical potentials given, as if from a reservoir, and the interface energy includes what that gained; had the two crystals been their only source, with pure elements left over, the same cells would give 0.73 J/m², or less if those elements reacted in turn"]}, "run_times": ["structure search with the learned potential PET-MAD, 2 runs (161 to 167 atoms): 622 to 783 s each on 16 vCPUs (AMD EPYC, Intel Xeon).", "r²SCAN relaxation in our DFT code (167 atoms): 1,190 s on 16 vCPUs (Intel Xeon).", "r²SCAN single point in our DFT code (167 atoms): 1,284 s on 16 vCPUs (Intel Xeon)."]}